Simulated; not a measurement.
{"formula": "Na3Sc2InO6", "space_group": "C2/m", "property": "refractive index and optical absorption", "method": {"name": "r²SCAN by independent particles, moved to HSE06's gap, without excitons, local fields, phonons or spin–orbit coupling", "program": "dft", "known_error": "In our tests on 54 crystals with direct gaps over 1.2 eV, it missed the refractive index measured below the gap by 3% on average, while Abbe numbers were about a quarter too high, and absorption near the edge was often only half the measured."}, "notes": ["The remaining notes are on the crystal's structure and ground state.", "The gap in r²SCAN is typically 20 to 30% too narrow, by our tests."], "values": {"refractive_index_at_long_wavelengths": 1.85, "electronic_permittivity": 3.43, "refractive_index_at_589_nm": 1.89, "refractive_index_at_589_nm_by_polarisation": {"perpendicular to the ab plane": 1.82, "along b": 1.92, "along a": 1.92}, "birefringence_at_long_wavelengths": 0.098, "birefringence_at_589_nm": 0.106, "abbe_number": 36, "onset_of_direct_absorption_at_1_per_μm_eV": 5.38, "onset_above_band_gap_eV": 0.15, "onset_of_direct_absorption_at_10_per_μm_eV": 5.8, "direct_absorption_at_589_nm_per_μm": 0, "efficiency_of_an_ideal_solar_cell_0.5_μm_thick_by_direct_absorption_percent": 0.0}, "structure": {"cell": {"a": 5.511, "b": 9.544, "c": 5.73, "beta": 108.71}, "sites": [["Na", "2a", 0, 0, 0], ["Na", "4g", 0, 0.3337, 0], ["Sc", "4h", 0, 0.1667, 0.5], ["In", "2d", 0, 0.5, 0.5], ["O", "4i", 0.2276, 0, 0.7093], ["O", "8j", 0.2406, 0.329, 0.7084]], "relaxed_in": "r²SCAN", "starting_structure": "a calculated one from the Alexandria database"}, "ground_state": {"method": "r²SCAN", "program": "dft", "energy_above_hull_meV_per_atom": 20, "magnetic_order": "none"}, "notes_on_the_results": {"notes": ["Every transition is moved up by 0.96 eV, which makes the least direct gap 5.37 eV, as in HSE06. The band gap in HSE06 is 5.23 eV, and without phonons nothing is absorbed between the two.", "The transition across r²SCAN's least direct gap, at Γ, is allowed: its Kane energy 2|p|²/m is 5.24 eV, as a mean over polarisations. That is summed over the 2 transitions within about 0.03 eV of the lowest.", "Some polarisation reaches 1 per μm at 5.37 eV, and at 5.51 eV all of them do, a spread of 0.15 eV. The first polarisation lies along a and the last perpendicular to the ab plane, 90° apart.", "Up to 12 eV, the mean ε₂, smoothed by 0.1 eV, has peaks of 4.9 at 6.9 eV and 5.4 at 9.5 eV.", "The onsets share the error of HSE06's gap. In our tests on crystals other than halides to which it gave 4 to 6 eV, HSE06 missed 14 measured band gaps by 0.4 eV on average, nearly always too narrow, and 28 edges of absorption by as much, either way."]}, "run_times": {"this_property": ["HSE06 single point with band energies (12 atoms, 36 k-points, bands at 3 k-points): 5 s on 16 vCPUs (AMD EPYC).", "r²SCAN single point with independent-particle optics (12 atoms, 5×5×5 k-mesh, 92 bands, k·p interpolation between the k-points): 31 s on 4 vCPUs (AMD EPYC).", "r²SCAN single point with independent-particle optics (12 atoms, 5×5×5 k-mesh, 1 k-point for the optics, 31 empty bands): 7 s on 4 vCPUs (AMD EPYC).", "Together these used 3.9 vCPU-minutes."]}}